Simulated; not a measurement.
{"formula": "CsTeSe3", "space_group": "P2_1/c", "property": "point defect", "of": {"defect": "Cl on Se's site", "site": ["Se", "4e", 0.3469, 0.0059, 0.7095]}, "method": {"name": "r²SCAN+rVV10 supercell at one k-point, searched from several starting structures in PBEsol, corrected for its size, and set against HSE06's band edges", "program": "VASP 6.6.1, with our DFT code for the band edges and the permittivity, and pydefect 0.10.1 for the correction", "known_error": "Twenty donors' levels were 0.15 eV from measured ones on average, but the seven deeper than 0.1 eV were 0.4 off and the worst 1.4; formation energies were 0.5 eV off for Schottky and Frenkel pairs, nearly all in halides, and a like calculation of neutral oxygen vacancies was 0.8 eV off."}, "notes": ["Charges from +1 to −1 were calculated, in a supercell of 60 atoms whose images lie 10.1 Å apart. There, at one mean-value k-point, away from Γ, VASP relaxed 13 defect structures with PBEsol, and then, with r²SCAN+rVV10, the best at each charge that the defect held. A relaxation stops, often at its first step in the second functional, once it is predicted to gain under 4 meV more in the first or 8 meV in the second, and that gain is counted. One that runs out of steps may have up to 50 meV left. The size correction (after Kumagai and Oba) uses a static permittivity of 8 to 23 by axis. Of three sites it is on the one that is lowest at a charge of +1, by 0.01 and 0.38 eV in PBEsol. Its other charges were started only there, and on another site its levels may differ.", "Cl₂ is taken as no richer than at 1000 K and 1 bar, and all else is at 0 K.", "Only the nearest neighbours are listed, so longer bonds may be left out.", "The remaining notes are on the crystal's structure and ground state.", "Without spin–orbit coupling, a narrow gap in r²SCAN+rVV10 of a compound of Sb, Te, Hg or Tl can be too wide as well as too narrow."], "caution": "Some of these results are doubtful; see the notes after them.", "values": {"host_band_gap_eV": 1.3, "stable_charges": [1, -1], "further_charges_may_be_stable": true, "transition_levels": [{"charges": "+1/-1", "above_valence_band_eV": 0.3, "below_conduction_band_eV": 1.0}], "formation_energy_with_fermi_level_at_valence_band_top_eV": {"+1": 0.89, "-1": 1.49}, "formation_energy_with_fermi_level_in_mid_gap_eV": 0.84, "growth_for_these_energies": {"favours_the_defect": "most", "chemical_potentials_from_elements_at_0_K_eV": {"Cl": -1.88, "Se": 0.0}, "in_equilibrium_with": ["solid TeSe₂ from the Materials Project", "solid CsCl from the Materials Project"]}}, "structure": {"cell": {"a": 7.44, "b": 6.756, "c": 13.426, "beta": 95.66}, "sites": [["Cs", "4e", 0.1384, 0.1104, 0.3568], ["Te", "4e", 0.3762, 0.5663, 0.6246], ["Se", "4e", 0.1151, 0.5975, 0.4678], ["Se", "4e", 0.3469, 0.0059, 0.7095], ["Se", "4e", 0.4528, 0.1982, 0.5798]], "relaxed_in": "r²SCAN+rVV10", "starting_structure": "a calculated one from the Materials Project"}, "ground_state": {"method": "r²SCAN+rVV10", "program": "our DFT code", "energy_above_hull_meV_per_atom": 0, "magnetic_order": "none"}, "notes_on_the_results": {"notes": ["Aligned by the mean electrostatic potential, HSE06's valence-band top lies 0.18 eV below r²SCAN+rVV10's, and its conduction-band bottom 0.24 eV above r²SCAN+rVV10's, whose gap is 0.89 eV with the supercell's settings. These values leave out spin–orbit coupling, which narrows the ground state's gap by 0.02 eV. Unless it is said below, a deep level stays put while those edges move, so its depth changes by that edge's shift.", "The level (+1/−1) takes more than one electron at once, but there the charge 0 lies 0.01 eV higher with its hole self-trapped (and its self-interaction taken out), so near that a negative U isn't shown.", "At a charge of +1, it has 1 Se at 2.83 Å and 2 Te at 3.17 to 3.30 Å, where Se had 1 Se at 2.37 Å and 2 Te at 2.91 to 3.20 Å, and lies 0.3 Å off the site, and one Se atom has moved 0.7 Å away from the defect's site. At a charge of −1, it has 2 Te at 3.05 to 3.09 Å, 2 Cs at 3.31 to 3.43 Å and 3 Se at 3.44 to 3.61 Å, where Se had 2 Se at 2.37 to 3.70 Å and 2 Te at 2.91 to 3.20 Å, and lies 0.8 Å off the site.", "The following capture's numbers are only for information, and aren't settled, since one of its two states is never stable. At a charge of 0 the defect can capture an electron from the conduction-band bottom, which frees 1.01 eV. The atoms then move, by 10.1 amu^½ Å in mass-weighted distance, and give 0.50 eV to phonons, so the emission peaks at 0.52 eV. Of that relaxation, 0.09 eV is the correction for the cell's size, mostly for the ions' polarisation beyond it. The motion and its forces are only those within the cell. By the forces that set off that motion, the phonons' mean energy is 12 meV, and so the Huang–Rhys factor is 42. That makes the band 0.18 eV wide at half its height in the cold, and 0.38 eV at 300 K. The two states' parabolas cross 0.13 eV up, which is the classical barrier to capture without light. Any error in HSE06's gap passes into these energies. This capture is at the level (0/−1), 0.29 eV above the valence-band top and 1.01 eV below the conduction-band bottom. That isn't among the levels above, since the state at a charge of 0 misses being stable by 0.01 eV where it comes nearest. In that state the hole traps itself. 48% of its orbital is on one Se, with 17% on one Te, 6% on one Cl and 6% on another Se, up to 6.7 Å away. The first Se's bond to Te, of 2.55 Å, shortens by 0.03 Å, its bond to Se, of 2.70 Å, lengthens by 0.71 Å, and its 2 bonds to Cs, of 3.52 to 3.79 Å, change by between −0.20 and +0.19 Å. The Se moves 0.45 Å relative to those neighbours. A bond breaks between two Se, which part from 2.70 to 3.41 Å.", "With the Fermi level at the valence-band top, the formation energy is 1.20 eV at a charge of 0. By these runs that charge is never stable."]}, "run_times": {"this_property": ["Our DFT code, r²SCAN single point (20 atoms, 18 k-points): 13 s on 4 vCPUs (Intel Xeon 6975P-C).", "Our DFT code, r²SCAN single point (20 atoms, 60 k-points): 12 s on 16 vCPUs (AMD EPYC).", "Our DFT code, r²SCAN single point with band energies, 4 runs (20 atoms): from 16 s (18 k-points, bands at 10 k-points) to 97 s (18 k-points, bands at 26 k-points) on 4 vCPUs, summing to 4.0 min.", "Our DFT code, HSE06 single point with band energies (20 atoms, 24 k-points, bands at 3 k-points): 6.1 min on 32 vCPUs (Intel Xeon).", "Our DFT code, r²SCAN DFPT Γ-point phonons, permittivity and Born charges with their ground state (20 atoms, 36 k-points, further k-points of its own for the field's response): 4.0 min on 16 vCPUs (AMD EPYC).", "pydefect, finite-size charge corrections, 34 runs: 2 to 6 s each on 4 vCPUs (AMD EPYC), summing to 1.9 min.", "Its runs, timed or not, include those on the perfect crystal, and any on an element, but not those behind its hull of competing phases."]}}